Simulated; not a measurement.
{"reaction": "[InH]2 → 2 InH", "what": "Splitting the dimer of indium monohydride, in the gas", "about": "Each species is calculated as one uncharged molecule in vacuum, in its lowest form found, whatever its form in a real solid, liquid or vapour. Molecules are chosen to fill series, and some have never been made.", "series": ["Splitting the dimer of MH, in the gas", "Splitting the dimer of InZ, in the gas"], "method": {"program": "The DFT code, in Gaussian basis sets, with all electrons and scalar relativity (X2C).", "structures": "Shapes, conformers and spins were searched with the learned potential OrbMol-v2. The lowest few of each spin were then relaxed in PBE0-D3(BJ), which also gave the harmonic vibrations. That used x2c-TZVPPall on C and H, and the energies' basis on other atoms.", "energies": "Single points on those structures, each with a search for lower electronic states, in x2c-TZVPPall (quadruple zeta from K on) with added diffuse functions, and with no counterpoise correction. Open shells are unrestricted, and so is a singlet where that lowers it. Each species has the spin that is lowest in ωB97M-V, which is the main method. ωB97M(2) is a double hybrid.", "CCSD(T)": "On restricted Hartree–Fock orbitals, in x2c-TZVPPall, plus MP2's change on going to x2c-QZVPPall with added diffuse functions. Hf to Hg instead have cc-pwCVTZ-PP and cc-pwCVQZ-PP, with core potentials. The valence is correlated, with any shells just under it, and the rest is frozen. It isn't extrapolated to a complete basis.", "thermal_terms": "An ideal gas at 1 bar, of rigid rotors with PBE0-D3(BJ)'s unscaled harmonic vibrations. The entropy of modes under about 100 cm⁻¹ is damped by Grimme's formula. Only one conformer counts, so entropies and free energies of floppy molecules are rough. All the methods share these terms, and the spin–orbit shift.", "charges_and_bond_orders": "Intrinsic charges and spin populations come from the DFT code's own form of intrinsic atomic orbitals, and bond orders are Wiberg–Mayer indices in similar orbitals.", "spin_orbit_coupling": "Its shift is that of self-consistent two-component PBE0, in a triple-zeta basis with spin–orbit core potentials on heavy atoms. A light degenerate radical has its first-order lowering instead, and a free F, Cl or Br atom has its hydride's shift plus that lowering (an atom's from the DFT code's built-in PBE atom)."}, "check_against_measurements": "This reaction counts as unchecked, as the check had too few cases like it. On 20 measured enthalpies of splitting dimers (halides of Li, Na, K, Al, Ga, In, Sn and Fe, and Al2Me6), ωB97M-V is off by a mean of 5 kJ/mol (3.1%), and passes the marks that were set beforehand.", "check_of_the_search": "Of 139 random reactions that were searched again, with 2.5 times the effort and other random starts, 0 of 263 species and 2 of 32 saddles came out over 4 kJ/mol lower. The largest fall in a barrier was 41 kJ/mol (13%). The reaction enthalpies moved by a mean of 0.1 kJ/mol (0.04%). That leaves out 1 whose repeat hadn't ended.", "products_less_reactants": {"enthalpy_at_298_K_kJ_per_mol": {"ωB97M-V": 108.0, "PBE0-D3(BJ)": 124.0, "r²SCAN-D4": 130.4, "ωB97M(2)": 113.0, "CCSD(T)": 111.9}, "agreement": "The 5 values agree on its sign. They span 22 kJ/mol, or 21% of ωB97M-V's.", "its_parts_kJ_per_mol": {"ωB97M-V electronic energy": 112.7, "spin–orbit shift": -0.7, "PBE0-D3(BJ) zero-point energy": -8.0, "heating to 298 K": 4.0}, "PBE0-D3(BJ)_entropy_at_298_K_J_per_mol_K": 123, "ωB97M-V_Gibbs_energy_at_1_bar_kJ_per_mol": {"298 K": 71, "500 K": 46, "700 K": 22}, "D3(BJ)_dispersion's_part_of_PBE0's_value_kJ_per_mol": 4.9}, "ceilings_on_the_rate": {"method": "A rough ceiling, as no path was searched: the equilibrium constant, times the rate at which the two products would rejoin if every collision of hard spheres 5 Å across did so, and at most kT/h. A barrier to rejoining, a change of spin or the need to line up makes the real rate lower, perhaps by powers of ten. It's the forward rate alone, in the high-pressure limit, so a small molecule at a reactor's pressure can be far slower, and a surface far faster. The rates aren't checked against measurements, and an error of 10 kJ/mol changes one 8-fold at 300 °C. The methods share their entropies, whose error can be tenfold too, and isn't in the spread.", "200 °C": {"log10_of_the_rate_per_s": {"ωB97M-V": 3.9, "PBE0-D3(BJ)": 2.2, "r²SCAN-D4": 1.5, "ωB97M(2)": 3.4, "CCSD(T)": 3.5}, "spread_across_methods_in_powers_of_ten": 2.5, "in_ωB97M-V": {"set_by": "the products' parting", "ΔH_kJ_per_mol": 108, "log10_of_the_prefactor_of_exp(−ΔH/RT)_per_s": 15.8}}, "300 °C": {"log10_of_the_rate_per_s": {"ωB97M-V": 6.0, "PBE0-D3(BJ)": 4.5, "r²SCAN-D4": 3.9, "ωB97M(2)": 5.5, "CCSD(T)": 5.6}, "spread_across_methods_in_powers_of_ten": 2.0, "in_ωB97M-V": {"set_by": "the products' parting", "ΔH_kJ_per_mol": 107, "log10_of_the_prefactor_of_exp(−ΔH/RT)_per_s": 15.7}}, "400 °C": {"log10_of_the_rate_per_s": {"ωB97M-V": 7.4, "PBE0-D3(BJ)": 6.1, "r²SCAN-D4": 5.7, "ωB97M(2)": 7.0, "CCSD(T)": 7.1}, "spread_across_methods_in_powers_of_ten": 1.7, "in_ωB97M-V": {"set_by": "the products' parting", "ΔH_kJ_per_mol": 107, "log10_of_the_prefactor_of_exp(−ΔH/RT)_per_s": 15.7}}}, "species": [{"species": "[InH]2", "name": "indium monohydride dimer", "formula": "H2In2", "spin": "singlet", "starts_relaxed": {"by the learned potential": 48, "by DFT, until clearly higher": 3}, "in_PBE0-D3(BJ)": {"bonds_to_the_centre": [{"ligand": "H", "count": 2, "binds": "bridging", "distances_Å": {"In–H": [2.052, 2.052]}, "sum_of_those_bonds'_orders": 0.93, "ligand's_intrinsic_charge_e": -0.22}], "angles_degrees": {"H–In–H": [71]}, "distance_between_the_centres_Å": 3.346, "bond_order_between_the_centres": 0.34, "centre's_charge_e": {"intrinsic": 0.22, "Bader": 0.5}, "dipole_moment_D": 0.0, "highest_filled_level_eV": -5.4, "orbital_gap_eV": 3.1, "zero_point_energy_kJ_per_mol": 25.4, "entropy_at_298_K_J_per_mol_K": 292, "strongest_harmonic_infrared_bands_[cm⁻¹,km/mol]": [[273, 6], [832, 268], [1011, 2267]], "atoms_Å": "In 0.000 0.000 0.000; H -1.477 0.020 1.424; In -1.101 1.525 2.767; H 0.376 1.505 1.343"}}, {"species": "InH", "name": "indium monohydride", "formula": "HIn", "spin": "singlet", "spins_tried": ["singlet", "triplet"], "starts_relaxed": {"by the learned potential": 14, "by DFT, until clearly higher": 2}, "in_PBE0-D3(BJ)": {"bonds_to_the_centre": [{"ligand": "H", "count": 1, "distances_Å": {"In–H": 1.851}, "bond_order": 0.94, "relaxed_force_constant_N_per_m": 124, "ligand's_intrinsic_charge_e": -0.24}], "centre's_charge_e": {"intrinsic": 0.24, "Bader": 0.5}, "dipole_moment_D": 0.8, "highest_filled_level_eV": -5.7, "orbital_gap_eV": 3.95, "zero_point_energy_kJ_per_mol": 8.7, "entropy_at_298_K_J_per_mol_K": 208, "strongest_harmonic_infrared_bands_[cm⁻¹,km/mol]": [[1454, 933]], "atoms_Å": "In 0.000 0.000 0.000; H -0.971 0.899 1.295"}}], "notes_on_the_results": {"remarks": ["The dimer is bridged by 2 H."]}, "run_times": ["search over shapes, conformers and spins, with the learned potential OrbMol-v2, 2 runs (2 to 4 atoms): 8 to 32 s each on 4 vCPUs (AMD EPYC).", "PBE0-D3(BJ) relaxations and vibrations, in the DFT code, 2 runs (2 to 4 atoms): 30 to 139 s each on 4 vCPUs (AMD EPYC).", "single points in four functionals, with PBE0's charges and bond orders, in the DFT code, 2 runs (2 to 4 atoms): 29 to 66 s each on 4 vCPUs (AMD EPYC).", "PBE0 single points without and with spin–orbit coupling, in the DFT code, 2 runs (2 to 4 atoms): 4 to 7 s each on 4 vCPUs (AMD EPYC).", "CCSD(T) in a triple-zeta basis, and MP2 in a quadruple-zeta one, in the DFT code (4 atoms): 23 s on 8 vCPUs (AMD EPYC).", "CCSD(T) in a triple-zeta basis, and MP2 in a quadruple-zeta one, in the DFT code (2 atoms): 6 s on 4 vCPUs (AMD EPYC)."]}